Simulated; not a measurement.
{"formula": "Ag3SF", "space_group": "C2/m", "property": "refractive index and optical absorption", "method": {"name": "r²SCAN by independent particles, moved to HSE06's gap, without excitons, local fields, phonons or spin–orbit coupling", "program": "dft", "known_error": "In our tests on 54 crystals with direct gaps over 1.2 eV, it missed the refractive index measured below the gap by 3% on average, while Abbe numbers were about a quarter too high, and absorption near the edge was often only half the measured."}, "notes": ["The onsets share the error of HSE06's gap. In our tests on 80 compounds of Cu or Ag, HSE06 missed the measured gap by 0.35 eV on average, and was usually too narrow.", "The remaining notes are on the crystal's structure and ground state.", "r²SCAN puts Cu's and Ag's filled d levels too high, so such a compound's gap is typically 0.6 to 1.1 eV too narrow, and can close."], "caution": "Some of these results are doubtful; see the notes after them.", "structure": {"cell": {"a": 15.424, "b": 4.608, "c": 5.052, "beta": 106.02}, "sites": [["Ag", "4i", 0.0563, 0, 0.3018], ["Ag", "4i", 0.2459, 0, 0.6946], ["Ag", "4i", 0.4236, 0, 0.1089], ["S", "4i", 0.3875, 0, 0.5741], ["F", "4i", 0.1509, 0, 0.9446]], "relaxed_in": "r²SCAN", "starting_structure": "a calculated one from the Alexandria database"}, "values": {"refractive_index_at_long_wavelengths": 2.94, "electronic_permittivity": 8.67, "refractive_index_at_589_nm": 3.01, "refractive_index_at_589_nm_by_polarisation": {"along a": 2.78, "perpendicular to the ab plane": 3.07, "along b": 3.16}, "birefringence_at_long_wavelengths": 0.651, "birefringence_at_589_nm": 0.375, "abbe_number": null, "onset_of_direct_absorption_at_1_per_μm_eV": 0.67, "onset_above_band_gap_eV": 0.07, "onset_of_direct_absorption_at_10_per_μm_eV": 2.38, "direct_absorption_at_589_nm_per_μm": 6.2, "efficiency_of_an_ideal_solar_cell_0.5_μm_thick_by_direct_absorption_percent": 18.6}, "ground_state": {"method": "r²SCAN", "program": "dft", "energy_above_hull_meV_per_atom": 10, "magnetic_order": "none"}, "notes_on_the_results": {"notes": ["Every transition is moved up by 0.52 eV, which makes the least direct gap 0.67 eV, as in HSE06. The band gap in HSE06 is 0.60 eV, and without phonons nothing is absorbed between the two.", "The transition across r²SCAN's least direct gap, at Γ, is allowed: its Kane energy 2|p|²/m is 1.03 eV, as a mean over polarisations.", "Some polarisation reaches 1 per μm at 0.67 eV, and at 1.36 eV all of them do, a spread of 0.69 eV. The first polarisation lies at 6° from a and the last along c, 69° apart.", "Up to 8 eV, the mean ε₂, smoothed by 0.1 eV, has peaks of 3.1 at 0.8 eV, 6.0 at 2.8 eV, 6.0 at 3.7 eV and 7.0 at 5.6 eV.", "Light of 589 nm lies above the direct gap, so the index there is the real part of a complex one, which we haven't tested and which can change fast with the wavelength. The mean index rises by 0.3554 from 656 to 486 nm, for an Abbe number of 5.7, which doesn't count, since the crystal absorbs at or near those wavelengths.", "Sunlight (AM1.5G) offers 62.1 mA/cm² above the band gap of 0.60 eV, of which a film 500 nm thick on a mirror, with no reflection at its front, absorbs 60.4 by direct transitions. With only the radiative loss of a perfect absorber with that gap, a film's efficiency would be 18.6%. That is as uncertain as the absorption near the edge.", "The shift exceeds the gap that it corrects, so the strength of the absorption near the edge is uncertain."]}, "run_times": {"this_property": ["HSE06 single point with band energies, 2 runs (10 atoms, 120 k-points): 27 s (bands at 5 k-points) and 31 s (bands at 2 k-points) on 16 vCPUs (AMD EPYC).", "HSE06 single point (10 atoms, 120 k-points): 21 s on 16 vCPUs (AMD EPYC).", "r²SCAN single point with independent-particle optics (10 atoms, 200 k-points, 100-point k-mesh for the optics, 106 bands, k·p interpolation between the k-points): 70 s on 4 vCPUs (AMD EPYC).", "r²SCAN single point with independent-particle optics (10 atoms, 200 k-points, 1 k-point for the optics, 13 empty bands): 25 s on 4 vCPUs (AMD EPYC).", "Together these used 27 vCPU-minutes."]}}